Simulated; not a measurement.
{"formula": "RbAuC2", "space_group": "P4/mmm", "property": "spin–orbit splittings at the band edges", "method": {"name": "r²SCAN with spin–orbit coupling", "program": "dft", "known_error": "In our tests on 11 semiconductors with no atom heavier than tellurium, r²SCAN's split-off energies were typically 5% under the measured ones (in Carrier and Wei, arXiv:cond-mat/0403409), while its gaps are usually too narrow, and its spin splittings have had only one test against measurement (Sakano et al., arXiv:1205.3005)."}, "notes": ["The bands, and so the gap, were made self-consistent with spin–orbit coupling, with no atom moved.", "The crystal has an inversion, which with time reversal keeps every level twofold, so no band's spins are split.", "The remaining notes are on the crystal's structure and ground state.", "In an intermetallic compound, boride, carbide or silicide of a transition metal, the gap in r²SCAN can be too wide as well as too narrow.", "With spin–orbit coupling a gap in r²SCAN is usually too narrow, so it needn't be nearer the real one than the gap without."], "values": {"r²SCAN_gap_without_the_coupling_eV": 2.23, "r²SCAN_gap_with_the_coupling_eV": 1.85, "valence_top_at": "Z", "conduction_bottom_at": "A", "valence_spin_splitting_meV": 0, "valence_spin_splitting_coefficient_α_eV_Å": 0, "conduction_spin_splitting_meV": 0, "conduction_spin_splitting_coefficient_α_eV_Å": 0}, "structure": {"cell": {"a": 4.493, "c": 5.191}, "sites": [["Rb", "1a", 0, 0, 0], ["Au", "1d", 0.5, 0.5, 0.5], ["C", "2h", 0.5, 0.5, 0.1194]], "relaxed_in": "r²SCAN", "starting_structure": "a calculated one from the Materials Project"}, "ground_state": {"method": "r²SCAN", "program": "dft", "energy_above_hull_meV_per_atom": 309, "magnetic_order": "none"}, "notes_on_the_results": {"notes": ["Without the coupling, neither edge is a threefold level that lies clear of the other bands, so no split-off energy is given."]}, "run_times": {"this_property": ["r²SCAN+SOC single point with band energies (4 atoms, 5×5×5 k-mesh, with a search for the band edges over many further k-points): 6 s on 16 vCPUs (AMD EPYC)."]}}